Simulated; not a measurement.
{"property": "migration barrier, by several methods", "host": "HfO2", "host_structure": "polar orthorhombic", "defect": "interstitial H", "charge": -1, "unpaired_electrons": 0, "definition": "The highest point of the lowest path that was found on which the guest can travel without end in at least one direction, counted from the defect's lowest form (a form is a relaxed local minimum), at a fixed charge and spin. As for diffusion in equilibrium, the path needn't pass through that form, though a guest that starts there has to get out of it first. The guest may take a host atom's site while that atom stays beside it (within 3.3 Å for the lowest form, unless the path has a lower one, and about 4.7 Å on the way, or 0.3 Å more in the larger cell). It leaves out the energy to form the defect, and any trapping at others. That path is r²SCAN's, for travel along [1 0 0]. A rough first look in r²SCAN tried the charges +1 and −1. This one was taken as the lowest of those over part of the gap. It needn't be the stable one at a given Fermi level.", "in_every_method": "The structures are r²SCAN's, in fixed supercells on the host's r²SCAN lattice, and the other methods' values are at those. A method shares the doubts of those that it builds on. There is no zero-point, thermal or spin–orbit term, and the two functionals have no added dispersion term. The values are for supercells with no spin polarisation, and a state with opposite moments on two parts of the defect can be lower. A charged cell has a uniform background, and no correction, which would nearly cancel in a barrier.", "check_against_measurements": "The only measured barriers of interstitials in oxides were of H, Li and He in TiO₂, SnO₂ and In₂O₃. The methods agreed far better with each other than with those. The search can miss a lower form or path, which no later method would mend, and a measured barrier can include trapping or be along a harder direction.", "methods": [{"method": "r²SCAN", "program": "dft", "how": "Plane-wave PAW DFT, on the host's r²SCAN lattice, with the supercell fixed and all atoms free. Forms were relaxed from many starts and joined by climbing-image elastic bands, in r²SCAN at 420 eV, in 96 sites with one mean-value k-point. The search then went on from its low forms and hops in 288 sites with the Γ point. In all it took 86 relaxations and 47 bands in r²SCAN. r²SCAN's barrier is from single points on the deciding structures, at 520 eV with one mean-value k-point. Those runs were made earlier, and aren't among the times below.", "known_error": "It missed 5 measured barriers in oxides by 0.42 eV on average (at worst 1.16 too low).", "barrier_eV": 0.77}, {"method": "HSE06", "program": "dft", "how": "r²SCAN's value, plus the change from r²SCAN to HSE06 in self-consistent single points, in 96 sites at 520 eV with one mean-value k-point.", "known_error": "It missed 5 measured barriers in oxides by 0.44 eV on average (at worst 1.17 too low).", "barrier_eV": 0.82}, {"method": "RPA+ on r²SCAN's orbitals", "program": "dft", "how": "r²SCAN's value, plus the change from r²SCAN to exact exchange with random-phase correlation and a local short-range correction, evaluated once on r²SCAN's orbitals. That is for the whole cell of 96 sites at 500 eV, without the cores' correlation, at the one k-point (½, ½, 0).", "known_error": "It missed 5 measured barriers in oxides by 0.47 eV on average (at worst 1.16 too low). Another k-point moved its change by up to 0.24 eV in a test with a small gap, and by 0.03 or less in four others.", "barrier_eV": 0.76, "each_run_with_its_scf": ["62.2 minutes on 60 vCPUs, with 39 GiB", "29.2 minutes on 60 vCPUs, with 39 GiB"]}, {"method": "RPA+ on HSE06's orbitals", "program": "dft", "how": "HSE06's value, plus the change from HSE06 to exact exchange with random-phase correlation and a local short-range correction, evaluated once on HSE06's orbitals. That is for the whole cell of 96 sites at 500 eV, without the cores' correlation, at the one k-point (½, ½, 0).", "known_error": "It missed 5 measured barriers in oxides by 0.47 eV on average (at worst 1.16 too low). Other k-points moved its change by up to 0.05 eV in five hops in Si and Ge.", "barrier_eV": 0.78, "each_run_with_its_scf": ["80.3 minutes on 60 vCPUs, with 60 GiB", "70.6 minutes on 60 vCPUs, with 60 GiB"]}, {"method": "CCSD(T) embedded in RPA+", "program": "dft", "how": "The value in RPA+ on HSE06's orbitals, plus the change when coupled cluster with singles, doubles and perturbative triples replaces it for a region around the defect, in the same cell and at the same k-point. It keeps about 8 to 11 virtual natural orbitals for each occupied one, with an MP2 correction for more. The rest of the crystal stays in RPA+.", "known_error": "It missed 5 measured barriers in oxides by 0.46 eV on average (at worst 1.13 too low). A larger region or more virtual orbitals moved it by up to 0.03 eV in five simple closed-shell hops.", "why_null": "It wasn't run, since a region of whole shells, with all the nearest neighbours of the atoms that change, would have over about 48 occupied orbitals, the limit that was set for these machines' memory.", "barrier_eV": null}], "structures": {"about": "r²SCAN's places in the smaller cell, in Å, of the atoms near the change, at the minimum and then at the saddle, where like atoms are paired by nearness. The saddle needn't lie beside the minimum, so the arrows needn't show a single hop, and an atom's periodic image may be nearer to the guest than the place that is shown.", "unit_cell_ang": [[5.246, 0.0, 0.0], [0.0, 5.03, 0.0], [0.0, 0.0, 5.059]], "supercell_ang": [[10.493, 0.0, 0.0], [5.246, 10.061, 0.0], [5.246, 0.0, 10.118]], "atoms": ["H 0.00 0.00 0.00 → 0.64 -0.85 0.41", "O 1.61 -0.85 1.39 → 1.79 -0.66 2.18", "Hf -0.18 0.15 1.92 → -0.13 0.08 2.03", "Hf 1.94 0.09 -0.44 → 1.99 0.15 -0.57", "Hf 2.44 -2.60 2.04 → 2.46 -2.57 2.14", "O 0.54 -1.21 -1.64 → 0.44 -1.02 -1.63", "Hf -0.52 -2.57 -0.52 → -0.46 -2.44 -0.45", "O 0.96 1.72 0.83 → 0.89 1.49 0.72", "O -1.07 -1.62 1.33 → -1.08 -1.64 1.46", "O -1.82 1.16 0.75 → -1.76 1.09 0.70", "Hf 2.06 0.10 4.53 → 2.04 0.06 4.43", "O 2.94 -1.59 3.84 → 2.94 -1.73 4.07", "O 0.99 1.43 -1.78 → 1.00 1.49 -1.82", "O 0.31 -0.88 3.85 → 0.17 -0.79 4.08", "Hf -0.53 2.41 -0.50 → -0.56 2.46 -0.54", "O -1.58 1.04 -1.80 → -1.58 1.08 -1.84", "O 1.03 1.48 3.30 → 0.98 1.58 3.27", "O 0.87 -3.52 0.76 → 0.90 -3.47 0.81", "O 4.20 -1.60 1.34 → 4.19 -1.61 1.36", "O 3.47 1.07 0.74 → 3.47 1.06 0.69", "O 3.66 1.10 3.28 → 3.66 1.11 3.23", "O 2.98 -1.55 -1.14 → 2.92 -1.58 -1.09", "O -2.24 -1.56 -1.22 → -2.24 -1.55 -1.15", "Hf -0.18 0.10 -3.11 → -0.20 0.13 -3.17", "Hf 2.45 2.49 2.04 → 2.43 2.44 1.99", "O 1.03 -3.55 3.30 → 1.00 -3.52 3.33", "Hf -3.16 0.12 -0.51 → -3.17 0.13 -0.53"]}, "run_times": ["r²SCAN single point, in the DFT code, 2 runs (97 atoms): 20 to 21 s each on 16 vCPUs (AMD EPYC).", "HSE06 single point, in the DFT code, 2 runs (97 atoms): 83 s each on 16 vCPUs (AMD EPYC).", "RPA+ single point on r²SCAN's orbitals, in the DFT code, 2 runs (97 atoms): 1,755 to 3,731 s each on 60 vCPUs (AMD EPYC, Intel Xeon).", "RPA+ single point on HSE06's orbitals, in the DFT code, 2 runs (97 atoms): 4,236 to 4,818 s each on 60 vCPUs (Intel Xeon)."]}